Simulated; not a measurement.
{"material": "amorphous Si₆₄N₃₆ at 2.281 g/cm³", "nominal_atomic_percent": {"N": 36.0, "Si": 64.0}, "how_its_cells_were_made": "Learned potentials (NEPs) cooled 6 melts of about 100 atoms (starting temperature 2800 to 3300 K) at 4.9 to 23 K/ps, at the stated density. Of several coolings of each, the amorphous one of lowest energy was annealed by the learned potential PET-MAD. The amorphous ones were 6 from NEP89. VASP, in r²SCAN+rVV10 without spin, then relaxed each glass's atoms at 0 K. Springs hindered gas molecules from forming while it was hot. The density is an input. So fast a quench leaves far more dangling bonds than a real film has, and the composition may really crystallise or unmix.", "cell": "Number 4 of 5. One cell's values scatter about the glass's.", "atoms_in_the_cell": {"N": 36, "Si": 64}, "structure": {"method": "A learned potential's quench, last relaxed in r²SCAN+rVV10 by our DFT code.", "cubic_cell_side_angstrom": 11.877, "positions_angstrom": {"N": [[4.94, 2.89, 0.05], [5.87, 0.14, 0.27], [1.03, 0.82, 6.74], [6.17, 10.6, 9.68], [4.4, 1.61, 2.48], [3.31, 11.49, 5.01], [10.66, 11.05, 6.3], [5.41, 1.45, 9.62], [6.18, 9.27, 7.52], [2.15, 3.24, 11.53], [10.49, 8.54, 7.52], [3.41, 2.21, 7.39], [2.46, 2.16, 4.59], [5.15, 1.7, 5.29], [10.14, 2.81, 10.13], [0.59, 11.83, 4.16], [8.11, 0.81, 10.32], [10.79, 0.54, 8.81], [0.77, 10.32, 8.28], [0.91, 2.65, 8.98], [0.37, 1.05, 11.2], [7.28, 3.47, 10.22], [2.43, 10.85, 2.2], [4.81, 11.7, 7.46], [1.75, 10.5, 11.1], [5.1, 10.74, 2.77], [1.48, 1.61, 1.98], [2.65, 0.45, 9.02], [3.17, 0.72, 0.12], [6.19, 10.91, 5.26], [8.48, 9.0, 6.11], [3.07, 3.91, 2.15], [11.78, 11.18, 1.44], [3.5, 9.67, 8.96], [8.64, 10.62, 8.34], [10.03, 10.47, 3.48]], "Si": [[3.6, 7.05, 6.06], [5.23, 10.48, 1.01], [6.41, 0.24, 10.46], [3.41, 4.92, 5.27], [10.38, 10.14, 1.74], [9.55, 9.94, 7.05], [8.4, 9.97, 2.97], [6.23, 4.22, 3.16], [4.15, 5.86, 11.33], [5.54, 3.06, 10.28], [4.05, 4.65, 9.29], [0.37, 8.77, 7.49], [1.83, 0.61, 5.17], [4.84, 6.62, 8.1], [9.32, 4.17, 0.82], [5.02, 10.27, 8.36], [11.27, 10.64, 4.67], [9.43, 7.52, 6.53], [0.61, 8.64, 5.04], [3.98, 5.14, 3.02], [11.74, 11.65, 7.52], [2.67, 7.63, 11.78], [11.31, 6.56, 4.98], [5.82, 8.3, 1.62], [10.49, 7.68, 1.43], [1.81, 3.85, 9.93], [1.42, 5.7, 6.26], [7.33, 5.2, 1.37], [4.2, 1.04, 8.46], [7.34, 6.37, 7.92], [8.6, 2.41, 10.88], [4.87, 0.02, 5.78], [9.34, 11.64, 9.56], [10.04, 7.92, 11.0], [1.43, 6.88, 8.35], [5.74, 1.81, 3.62], [0.31, 5.64, 10.04], [3.66, 7.4, 2.15], [6.55, 11.34, 3.58], [0.19, 11.2, 11.59], [7.85, 7.52, 10.04], [2.14, 10.71, 9.36], [2.8, 2.33, 2.87], [7.01, 8.16, 3.71], [10.03, 5.79, 2.86], [10.05, 10.2, 11.22], [0.37, 7.04, 11.85], [3.76, 2.67, 5.73], [1.04, 11.86, 2.49], [7.32, 9.59, 8.86], [7.8, 5.95, 3.61], [10.15, 4.57, 10.42], [3.55, 3.91, 0.47], [6.75, 9.33, 5.83], [11.5, 1.79, 9.8], [1.72, 1.69, 0.22], [3.37, 7.99, 9.48], [4.66, 1.34, 0.75], [8.03, 4.81, 9.41], [1.89, 1.63, 7.99], [3.53, 10.55, 3.52], [6.32, 6.75, 11.81], [2.96, 10.91, 0.49], [2.87, 8.41, 4.2]]}}, "density": {"method": "It's an input.", "g_per_cm3": 2.28}, "pressure": {"method": "The static pressure at that density, in r²SCAN+rVV10 by our DFT code.", "known_error": "It was within 1.5 GPa of VASP's in 19 films. It depends on the quench, and isn't a prediction of a deposited film's stress.", "gpa": -3.8}, "thermal_conductivity": {"method": "Calculated by the harmonic theory of Allen and Feldman, in r²SCAN+rVV10 without spin, by our plane-wave PAW DFT code. That relaxed the cell's atoms again at its volume, to 0.003 eV/Å, and found its force constants by perturbation theory, at 500 eV and the k-point (¼, ¼, ¼). They were interpolated to 4×4×4 wavevectors. The long-ranged forces of the Born charges are left out in this cell, where the filled and empty levels at that k-point, which may be a defect's, lie within 0.5 eV, and the levels there are smeared by 0.05 eV. A mode's diffusivity sums its couplings to the others by the heat flux, and we gave that sum's delta function a Gaussian's standard deviation of 1.4 meV, which is four spacings of the lower half of the modes. The modes have Bose–Einstein statistics, and the structure is frozen at every temperature. Anharmonicity, the long free paths of sound waves, any electrons' heat and a film's interfaces are left out.", "known_error": "It failed its check, and can read far too low. For 17 films of silicon nitride, silicon and carbon at room temperature, it gave a median 0.7 of the measured value, and 0.4 to 1.0 for eight in ten. It told them apart no better than one constant does. Hydrogenated silicon came out at a third of the measured value, and a bulk diamond-like carbon at under a tenth. Three carbon films read 0.8 to 1.5 at room temperature, and 0.4 to 0.9 at 100 K.", "cautions": ["Some of these results are doubtful; see the notes after them."], "at_300_k_w_per_m_k": 0.738, "along_x_y_and_z_at_300_k_w_per_m_k": [0.833, 0.55, 0.831], "by_temperature_w_per_m_k": {"100 K": 0.358, "150 K": 0.516, "200 K": 0.621, "250 K": 0.69, "300 K": 0.738, "400 K": 0.796, "500 K": 0.828, "600 K": 0.847}, "notes_on_the_results": {"cautions": ["In this cell, halving or doubling the Gaussian changes the value at 100 K by 13%.", "Its response to a field was very uneven, or off by over 10% by the program's estimate, so it was run again without the field."]}}, "notes_on_the_results": {"remarks": ["At this density 1 of the 6 melts ended with a large hole, or with no network that runs through the cell in all three directions, and is left out.", "The cells that count have small voids, as 4% of their volume lies over 2.5 Å from any atom."]}, "run_times": ["r²SCAN+rVV10 relaxation, perturbation theory with a field and Allen–Feldman sums in our DFT code (100 atoms): 839 s on 16 vCPUs (AMD EPYC).", "r²SCAN+rVV10 relaxation, perturbation theory and Allen–Feldman sums in our DFT code (100 atoms): 621 s on 16 vCPUs (AMD EPYC)."]}